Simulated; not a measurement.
{"formula": "TiSe2", "space_group": "P-3m1", "property": "the optical frequencies, with the atoms that move in each", "method": {"name": "lattice dynamics at Γ, starting from the crystal as relaxed in SCAN", "program": "VASP 6.6.1", "run_in": "SCAN", "as_run": ["VASP calculated the vibrations at Γ from displacements in SCAN, for the relaxed crystal."], "in_general": "The harmonic frequencies at the zone centre of the primitive cell are calculated in the ground state's own method and magnetic order, for a metal or an insulator. They leave out the longitudinal shift, anharmonicity and the rest of the zone, so they can't show that a crystal is stable. Against 15 or more crystals' measurements, r²SCAN's and HSE06's highest frequency was typically 2 or 3% off, more if soft. Our DFT code gives the force constants, or VASP the forces on displaced atoms, from which our own scripts take them. The scripts impose the crystal's symmetry and the acoustic sum rule, and find the modes."}, "notes": ["VASP calculated the vibrations at Γ from displacements in SCAN, for the relaxed crystal."], "values": {"lowest_optical_vibration_at_Γ_in_cm⁻¹": 118, "highest_vibration_at_Γ_without_the_longitudinal_shift_in_cm⁻¹": 299}, "structure": {"cell": {"a": 3.553, "c": 6.243}, "sites": [["Ti", "1a", 0, 0, 0], ["Se", "2d", "1/3", "2/3", 0.2428]], "relaxed_in": "SCAN", "starting_structure": "a measured one from the Crystallography Open Database"}, "notes_on_the_results": {"notes": ["Optical vibrations at Γ in cm⁻¹, each with the element that has the largest share of its kinetic energy: 118 (×2, 77% Ti), 142 (×2, 100% Se), 200 (100% Se), 299 (77% Ti).", "Each element's frequency in cm⁻¹, if one of its atoms moved in every primitive cell, all in step, with the other atoms held, as a root mean square over sites and directions: Ti 173 and Se 134. That leaves out the forces between an atom and its own copies, the nearest 3.6 Å away, so an atom that moved alone could be far faster. The root mean square of all the frequencies at Γ, with the three acoustic ones as zero, is 148 cm⁻¹."]}, "run_times": {"this_calculation": ["VASP, SCAN forces in one displaced cell for Γ phonons, 4 runs (3 atoms, 3,600 k-points): 3.2 to 5.3 min each on 16 vCPUs, summing to 16 min."]}}